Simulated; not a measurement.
{"formula": "RbLi3S2", "space_group": "C2/m", "property": "electric field gradients and quadrupole couplings", "method": {"name": "r²SCAN", "program": "dft", "known_error": "In our tests on 74 crystals, 83 quadrupole couplings of various elements lay typically 10% from the measured ones, and within 25% four times in five, though small ones can be far off."}, "notes": ["The gradients are for atoms at rest. Vzz is the tensor's principal value of largest size. A coupling is the size of eQVzz/h, for the isotope's tabulated quadrupole moment Q (Stone, IAEA, INDC(NDS)-0833, 2021). A site's number counts its element's sites in the structure's order.", "The remaining notes are on the crystal's structure and ground state.", "The gap in r²SCAN is typically 20 to 30% too narrow, by our tests."], "caution": "Some of these results are doubtful; see the notes after them.", "structure": {"cell": {"a": 15.947, "b": 4.149, "c": 8.259, "beta": 114.63}, "sites": [["Rb", "4i", 0.1307, 0, 0.0456], ["Li", "4i", 0.0602, 0, 0.3915], ["Li", "4i", 0.3122, 0, 0.5442], ["Li", "4i", 0.4, 0, 0.3586], ["S", "4i", 0.1956, 0, 0.657], ["S", "4i", 0.4774, 0, 0.7312]], "relaxed_in": "r²SCAN", "starting_structure": "a calculated one, made by putting other elements into a structure from the Materials Project or the Crystallography Open Database and relaxing it with the learned potential PET-OMat"}, "values": {"sites": {"Rb": {"Vzz_1e21_V_per_m2": -3.39, "asymmetry": 0.84, "isotope": "87Rb", "quadrupole_coupling_size_MHz": 10.9, "highest_NQR_line_MHz": 6.08}, "Li1": {"Vzz_1e21_V_per_m2": 0.35, "asymmetry": 0.35, "Vzz_axis": "at 83° to its shortest bond (to S)", "isotope": "7Li", "quadrupole_coupling_size_MHz": 0.336, "highest_NQR_line_MHz": 0.171}, "Li2": {"Vzz_1e21_V_per_m2": -0.112, "asymmetry": 0.29, "Vzz_axis": "at 26° to its shortest bond (to S)", "isotope": "7Li", "quadrupole_coupling_size_MHz": 0.108, "highest_NQR_line_MHz": 0.055}, "Li3": {"Vzz_1e21_V_per_m2": 0.146, "asymmetry": 0.71, "Vzz_axis": "at 82° to its shortest bond (to S)", "isotope": "7Li", "quadrupole_coupling_size_MHz": 0.141, "highest_NQR_line_MHz": 0.076}, "S1": {"Vzz_1e21_V_per_m2": -1.75, "asymmetry": 0.31, "isotope": "33S", "quadrupole_coupling_size_MHz": 2.94, "highest_NQR_line_MHz": 1.49}, "S2": {"Vzz_1e21_V_per_m2": 1.47, "asymmetry": 0.85, "isotope": "33S", "quadrupole_coupling_size_MHz": 2.47, "highest_NQR_line_MHz": 1.38}}}, "ground_state": {"method": "r²SCAN", "program": "dft", "energy_above_hull_meV_per_atom": 41, "magnetic_order": "none"}, "notes_on_the_results": {"notes": ["Where the asymmetry is near 1, Vzz's sign and axis say little."]}, "run_times": {"this_property": ["r²SCAN single point with electric field gradients (12 atoms, 200 k-points): 6 s on 16 vCPUs (Intel Xeon)."]}}